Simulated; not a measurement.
{"formula": "Ca2LaNbO6", "space_group": "P2_1/c", "property": "effective masses", "method": {"name": "r²SCAN without spin–orbit coupling or phonons, as the bare bands' conductivity masses, averaged over each edge's carriers at 300 K", "program": "The DFT code and BoltzTraP2 26.3.1", "known_error": "We have no test on bands as narrow as its holes', whose masses depend strongly on the functional, and whose real carriers often hop as small polarons, while in our tests the electrons' masses of 12 semiconductors were 8% off HSE06's."}, "notes": ["A carrier's mass is the harmonic mean over directions.", "The distance to the next band is the least at one k-point, among the states within 0.1 eV of the edge.", "Coordinates of k are in the reciprocal axes of the conventional cell.", "The remaining notes are on the crystal's structure and ground state.", "The crystal lies 68 meV per atom above another structure of this formula, one built by analogy with a form of Ca₂NdNbO₆, in space group Pc.", "In a wide-gap oxide of Ti, V, Nb, Ta, Mo or W, the gap in r²SCAN is typically 0 to 15% below the measured edge of absorption, by our tests."], "structure": {"cell": {"a": 5.643, "b": 5.998, "c": 10.029, "beta": 124.75}, "sites": [["Ca", "4e", 0.244, 0.0496, 0.7332], ["La", "2a", 0, 0, 0], ["Nb", "2d", 0.5, 0, 0.5], ["O", "4e", 0.1541, 0.0779, 0.2774], ["O", "4e", 0.2485, 0.6658, 0.0441], ["O", "4e", 0.4243, 0.2243, 0.087]], "relaxed_in": "r²SCAN", "starting_structure": "a calculated one from the Open Quantum Materials Database"}, "values": {"electron_mass_mₑ": 1.4, "electron_masses_by_direction_mₑ": {"along b": 1.3, "at 12° from [10−1]": 1.4, "at 24° from the normal to the ab plane": 1.7}, "electron_density_of_states_mass_mₑ": 1.5, "effective_density_of_conduction_states_at_300_K_per_cm3": 4.5e+19, "conduction_bottom_at": "Γ", "distance_to_the_next_conduction_band_eV": 0.0, "hole_mass_mₑ": 3.9, "hole_masses_by_direction_mₑ": {"at 10° from the normal to the ab plane": 2.0, "along b": 6.5, "at 10° from a": 8.3}, "hole_density_of_states_mass_mₑ": 5.2, "effective_density_of_valence_states_at_300_K_per_cm3": 3e+20, "valence_top_at": "zone-boundary point k = (0.5, 0, −1)", "distance_to_the_next_valence_band_eV": 0.0}, "ground_state": {"method": "r²SCAN", "program": "dft", "energy_above_hull_meV_per_atom": 68, "magnetic_order": "none"}, "run_times": {"this_property": ["r²SCAN single point with band energies, 5 runs (20 atoms, 36 k-points): from 12 s (bands at 63 k-points) to 44 s (bands at 256 k-points) on 16 vCPUs (Intel Xeon), summing to 2.8 min.", "BoltzTraP2, band interpolation and Boltzmann transport (20 atoms, 10 bands, 573 irreducible k-points): 7 s on 4 vCPUs (Intel Xeon).", "Together these used 45 vCPU-minutes."]}}